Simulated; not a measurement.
{"formula": "IrIn4S2", "space_group": "C2/m", "property": "electric field gradients and quadrupole couplings", "method": {"name": "r²SCAN+rVV10", "program": "dft", "known_error": "These runs use's own PAW data, which differ from the ground state's."}, "notes": ["The gradients are for atoms at rest. Vzz is the tensor's principal value of largest size. A coupling is the size of eQVzz/h, for the isotope's tabulated quadrupole moment Q (Stone, IAEA, INDC(NDS)-0833, 2021). A site's number counts its element's sites in the structure's order.", "Spin–orbit coupling is left out, which can move the gradients at and beside Ir and In. In our tests it moved some heavy elements' by next to nothing, and Bi's in Bi₂Se₃ by over half."], "caution": "Some of these results are doubtful; see the notes after them.", "structure": {"cell": {"a": 11.706, "b": 3.899, "c": 7.597, "beta": 106.92}, "sites": [["Ir", "2a", 0, 0, 0], ["In", "4i", 0.119, 0, 0.3467], ["In", "4i", 0.3706, 0, 0.0773], ["S", "4i", 0.3516, 0, 0.4174]], "relaxed_in": "r²SCAN+rVV10", "starting_structure": "a calculated one from the Alexandria database"}, "values": {"sites": {"Ir": {"Vzz_1e21_V_per_m2": -28.6, "asymmetry": 0.18, "Vzz_axis": "towards a neighbouring In", "isotope": "191Ir", "quadrupole_coupling_size_MHz": 563, "highest_NQR_line_MHz": 283}, "In1": {"Vzz_1e21_V_per_m2": -22.2, "asymmetry": 0.11, "isotope": "115In", "quadrupole_coupling_size_MHz": 414, "highest_NQR_line_MHz": 68.9}, "In2": {"Vzz_1e21_V_per_m2": -15.0, "asymmetry": 0.93, "isotope": "115In", "quadrupole_coupling_size_MHz": 281, "highest_NQR_line_MHz": 43.3}, "S": {"Vzz_1e21_V_per_m2": -3.85, "asymmetry": 0.98, "isotope": "33S", "quadrupole_coupling_size_MHz": 6.46, "highest_NQR_line_MHz": 3.71}}}, "ground_state": {"method": "r²SCAN+rVV10", "program": "dft", "energy_above_hull_meV_per_atom": 67, "magnetic_order": "none"}, "notes_on_the_results": {"notes": ["By Löwdin's projections in the DFT code, Ir's d orbitals hold 8.29 electrons, and dxy + dx²−y² − (dxz + dyz)/2 − dz² is +0.04, with z along the axis of Vzz. These counts move charge from anions to cations, so they compare only between sites with like neighbours, and to about 0.03 electron. A positive imbalance makes Vzz more positive, but uneven p orbitals, which aren't counted, often outweigh it.", "The gradient at Ir is less sure than the known error says.", "At In1, In2 and S, a coarser mesh of k-points may change the gradient by up to a quarter, or by 0.04 × 10²¹ V/m² where it is small.", "Where the asymmetry is near 1, Vzz's sign and axis say little."]}, "run_times": {"this_property": ["r²SCAN+rVV10 single point with electric field gradients (7 atoms, 2,880 k-points): 43 s on 16 vCPUs (Intel Xeon).", "r²SCAN+rVV10 single point with electric field gradients on a coarser k-mesh as a check (7 atoms, 1,152 k-points): 72 s on 4 vCPUs (Intel Xeon).", "r²SCAN+rVV10 single point (7 atoms, 648 k-points): 15 s on 16 vCPUs (AMD EPYC).", "Together these used 20 vCPU-minutes."]}}